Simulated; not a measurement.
{"formula": "Sc4BS3", "space_group": "Cmmm", "property": "electric field gradients and quadrupole couplings", "method": {"name": "r²SCAN", "program": "dft", "known_error": "In our tests on 74 crystals, 83 quadrupole couplings of various elements lay typically 10% from the measured ones, and within 25% four times in five, though small ones can be far off."}, "notes": ["The gradients are for atoms at rest. Vzz is the tensor's principal value of largest size. A coupling is the size of eQVzz/h, for the isotope's tabulated quadrupole moment Q (Stone, IAEA, INDC(NDS)-0833, 2021). A site's number counts its element's sites in the structure's order."], "caution": "Some of these results are doubtful; see the notes after them.", "structure": {"cell": {"a": 7.364, "b": 10.317, "c": 3.617}, "sites": [["Sc", "4g", 0.2754, 0, 0], ["Sc", "4j", 0, 0.2687, 0.5], ["B", "2c", 0.5, 0, 0.5], ["S", "2d", 0, 0, 0.5], ["S", "4e", 0.25, 0.25, 0]], "relaxed_in": "r²SCAN", "starting_structure": "a calculated one from the Alexandria database"}, "values": {"sites": {"Sc1": {"Vzz_1e21_V_per_m2": 2.4, "asymmetry": 0.18, "isotope": "45Sc", "quadrupole_coupling_size_MHz": 12.8, "highest_NQR_line_MHz": 2.73}, "Sc2": {"Vzz_1e21_V_per_m2": -2.73, "asymmetry": 0.01, "isotope": "45Sc", "quadrupole_coupling_size_MHz": 14.5, "highest_NQR_line_MHz": 3.11}, "B": {"Vzz_1e21_V_per_m2": -0.08, "asymmetry": 0.88, "Vzz_axis": "along b (towards a neighbouring Sc)", "isotope": "11B", "quadrupole_coupling_size_MHz": 0.081, "highest_NQR_line_MHz": 0.046}, "S1": {"Vzz_1e21_V_per_m2": 1.55, "asymmetry": 0.45, "isotope": "33S", "quadrupole_coupling_size_MHz": 2.61, "highest_NQR_line_MHz": 1.35}, "S2": {"Vzz_1e21_V_per_m2": -1.13, "asymmetry": 0.36, "isotope": "33S", "quadrupole_coupling_size_MHz": 1.89, "highest_NQR_line_MHz": 0.965}}}, "ground_state": {"method": "r²SCAN", "program": "dft", "energy_above_hull_meV_per_atom": 21, "magnetic_order": "none"}, "notes_on_the_results": {"notes": ["By Löwdin's projections, B's p orbital along the axis of Vzz holds 0.99 electrons, and the two across it 0.98 each on average. These counts move charge from anions to cations, so they compare only between sites with like neighbours, and to about 0.03 electron. In our tests an imbalance of under 0.2 electron followed the gradient poorly.", "At Sc1, Sc2, S1 and S2, a coarser mesh of k-points may change the gradient by up to a quarter, or by 0.04 × 10²¹ V/m² where it is small.", "Where the asymmetry is near 1, Vzz's sign and axis say little."]}, "run_times": {"this_property": ["r²SCAN single point with electric field gradients, 2 runs (8 atoms): 11 s (2,880 k-points) and 14 s (1,400 k-points) on 16 vCPUs (AMD EPYC).", "r²SCAN single point (8 atoms, 660 k-points): 22 s on 4 vCPUs (AMD EPYC).", "Together these used 8.1 vCPU-minutes."]}}